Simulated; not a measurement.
{"formula": "KAl5S8", "space_group": "C2/m", "property": "refractive index and optical absorption", "method": {"name": "r²SCAN by independent particles, moved to HSE06's gap, without excitons, local fields, phonons or spin–orbit coupling", "program": "dft", "known_error": "In our tests on 54 crystals with direct gaps over 1.2 eV, it missed the refractive index measured below the gap by 3% on average, while Abbe numbers were about a quarter too high, and absorption near the edge was often only half the measured."}, "notes": ["The onsets share the error of HSE06's gap. In our tests on 150 semiconductors to which it gave 1 to 4 eV, HSE06 missed the measured gap by 0.3 eV on average, and was up to about 1 eV too narrow in ionic ones.", "Coordinates of k are in the reciprocal axes of the conventional cell.", "The remaining notes are on the crystal's structure and ground state.", "The gap in r²SCAN is typically 20 to 30% too narrow, by our tests."], "values": {"refractive_index_at_long_wavelengths": 2.36, "electronic_permittivity": 5.58, "refractive_index_at_589_nm": 2.46, "refractive_index_at_589_nm_by_polarisation": {"at 10° from a": 2.44, "along b": 2.46, "nearly perpendicular to the ab plane": 2.47}, "birefringence_at_long_wavelengths": 0.026, "birefringence_at_589_nm": 0.034, "abbe_number": 20, "onset_of_direct_absorption_at_1_per_μm_eV": 3.72, "onset_above_band_gap_eV": 0.5, "onset_of_direct_absorption_at_10_per_μm_eV": 4.23, "direct_absorption_at_589_nm_per_μm": 0, "efficiency_of_an_ideal_solar_cell_0.5_μm_thick_by_direct_absorption_percent": 0.5}, "structure": {"cell": {"a": 17.749, "b": 3.538, "c": 8.719, "beta": 105.35}, "sites": [["K", "2a", 0, 0, 0], ["Al", "2d", 0, 0.5, 0.5], ["Al", "4i", 0.1524, 0, 0.4495], ["Al", "4i", 0.2069, 0, 0.8423], ["S", "4i", 0.0805, 0, 0.6415], ["S", "4i", 0.2611, 0, 0.3464], ["S", "4i", 0.3327, 0, 0.0173], ["S", "4i", 0.4209, 0, 0.687]], "relaxed_in": "r²SCAN", "starting_structure": "a calculated one, made by putting other elements into a structure from the Materials Project or the Crystallography Open Database and relaxing it with the learned potential PET-OMat"}, "ground_state": {"method": "r²SCAN", "program": "dft", "energy_above_hull_meV_per_atom": 43, "magnetic_order": "none"}, "notes_on_the_results": {"notes": ["Every transition is moved up by 0.47 eV, which makes the least direct gap 3.47 eV, as in HSE06. The band gap in HSE06 is 3.22 eV, and without phonons nothing is absorbed between the two.", "The transition across r²SCAN's least direct gap, at the zone-boundary point k = (1, 0, 0), is forbidden or nearly so: its Kane energy 2|p|²/m is under 0.01 eV. The first transition at that point whose mean Kane energy is 1 eV or more lies 1.57 eV higher.", "Some polarisation reaches 1 per μm at 3.68 eV, and at 3.77 eV all of them do, a spread of 0.09 eV. The first polarisation lies along c and the last along b, 90° apart.", "Up to 10 eV, the mean ε₂, smoothed by 0.1 eV, has a peak of 13 at 7.5 eV."]}, "run_times": {"this_property": ["HSE06 single point with band energies (14 atoms, 60 k-points, bands at 7 k-points): 18 s on 16 vCPUs (AMD EPYC).", "r²SCAN single point with independent-particle optics (14 atoms, 80 k-points, 88 bands, k·p interpolation between the k-points): 48 s on 4 vCPUs (Intel Xeon).", "r²SCAN single point with independent-particle optics (14 atoms, 80 k-points, 1 k-point for the optics, 26 empty bands): 22 s on 4 vCPUs (Intel Xeon).", "Together these used 9.5 vCPU-minutes."]}}